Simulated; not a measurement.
{"formula": "CuScS2", "space_group": "Pnma", "property": "lattice thermal conductivity", "of": {"temperature_K": 600}, "method": {"name": "the phonons' Boltzmann equation with three-phonon, four-phonon and isotope scattering, and wave-like tunnelling between branches, on forces from r²SCAN", "program": "The DFT code, phono3py 4.13 and FourPhonon 1.3, with our own scripts for the force constants", "known_error": "In our tests near 300 K, some in PBEsol, crystals that were too anharmonic for this method or had imaginary modes came out at 0.3 to 4 times the measured value."}, "notes": ["The crystal is taken as perfectly ordered, and any mixing of its elements on one kind of site, as in a solid solution, would usually lower the conductivity, and greatly if their masses differ widely.", "An element's sites are numbered in the order in which the structure lists them.", "Wavevectors q are in the reciprocal axes of the conventional cell.", "The remaining notes are on the crystal's structure and ground state.", "r²SCAN puts Cu's and Ag's filled d levels too high, so such a compound's gap is typically 0.6 to 1.1 eV too narrow, and can close."], "caution": "Some of these results are doubtful; see the notes after them.", "structure": {"cell": {"a": 12.73, "b": 3.758, "c": 6.075}, "sites": [["Cu", "4c", 0.0506, 0.25, 0.1165], ["Sc", "4c", 0.3668, 0.25, -0.0073], ["S", "4c", 0.0413, 0.25, 0.7354], ["S", "4c", 0.212, 0.25, 0.271]], "relaxed_in": "r²SCAN", "starting_structure": "a guess, made by putting other elements into another crystal's structure, and relaxing or resizing it with learned potentials"}, "values": {"conductivity_W_per_m_K": null}, "ground_state": {"method": "r²SCAN", "program": "dft", "energy_above_hull_meV_per_atom": 12, "magnetic_order": "none"}, "notes_on_the_results": {"notes": ["The conductivity isn't settled, since in displacements as large as thermal motion's at 600 K the cubic forces are 32.4% of the harmonic ones, and we trust force constants of the lattice at rest only up to 30%. The fitted force constants give no imaginary phonon.", "Its phonons' widths are on average 10.8% of their frequencies, where we trust this perturbation theory only up to 8%. Without four-phonon scattering, whose calculated rates are unsure once they are so high, the mean width would be 6.5%. The solution itself came to 1.14 W/(m K), as a mean over directions. That and the figures below may be far off, and count as no values. In our tests, crystals that were too anharmonic mostly came out at 0.4 to 0.9 times their measured conductivities, but CuI at 4 times. The force constants were fitted to the forces in 86 randomly displaced supercells, with Born charges found by perturbation theory with r²SCAN.", "By direction, the solution came to 1.13 W/(m K) along a, 1.25 along b and 1.03 along c.", "The heat capacity is 2.23 MJ/(m³ K). In displacements as large as classical thermal motion's, the cubic forces are 32% of the harmonic ones. The strongest bonds set that figure, which says little of a loosely held atom. Over all the modes, most of which carry little heat, the phonons' widths are on average 10.8% of their frequencies, and would be 6.5% without four-phonon scattering. Four-phonon collisions make 23% of the scattering of those that carry the heat.", "Half of the heat is carried by phonons below 43 cm⁻¹, and nine tenths below 157, in a spectrum that reaches 396. Half is carried by free paths of over 15 nm, in modes that hold 0.31% of the heat capacity. Half is carried by phonons that are faster than 2.9 km/s, and half by those that live longer than 4.4 ps. These medians follow whichever modes still carry the heat, so more scattering can raise them.", "By frequency, in steps of 50 cm⁻¹ from zero, the shares of the heat are 62, 19, 8, 3, 2 and 4%, with 2% above 300. By branch, counted from the lowest at each wavevector, the first 6 carry 24, 30, 17, 4, 3 and 1%, and the other 42 together 21%.", "These are the 8 modes with the largest shares of the heat on this mesh of 585 wavevectors, each with its number of equivalent wavevectors, its frequency, speed and lifetime, and their joint share: branch 3 at q = (1/5, 0, 0), ×2, 29 cm⁻¹, 5.3 km/s, 22 ps, 5.6%; branch 2 at q = (1/5, 0, 1/9), ×4, 26 cm⁻¹, 3.1 km/s, 27 ps, 4.7%; branch 2 at q = (0, 1/13, 0), ×2, 21 cm⁻¹, 3.1 km/s, 37 ps, 4.6%; branch 3 at q = (0, 0, 1/9), ×2, 38 cm⁻¹, 6.1 km/s, 8.0 ps, 3.3%; branch 1 at q = (1/5, 1/13, 0), ×4, 27 cm⁻¹, 3.0 km/s, 18 ps, 3.2%; branch 1 at q = (1/5, 1/13, 1/9), ×8, 32 cm⁻¹, 2.8 km/s, 11 ps, 3.2%; branch 1 at q = (1/5, 0, 0), ×2, 16 cm⁻¹, 3.0 km/s, 32 ps, 2.7%; branch 3 at q = (1/5, 0, 1/9), ×4, 49 cm⁻¹, 5.6 km/s, 4.3 ps, 2.5%. The modes nearest Γ also stand for the longer waves that the mesh misses, so their shares, and those of the lowest frequencies, depend on the mesh. The four-phonon rates are sampled at random, so the lifetime and share of a mode that is scattered mostly that way can be far off.", "It would be 29% higher without four-phonon scattering, the same with one isotope of each element, and the same by relaxation times, which treat every collision as resisting the flow. Tunnelling between modes gives 30% of it, or 0.34 W/(m K), which is left out of the shares of the heat above. Our own correction for the longest sound waves, which phono3py's mesh samples poorly, gives 12% of the conductivity. In grains of 100 nm, whose walls scatter every phonon, it is 0.96 W/(m K), or 84% as much. That includes 0.34 W/(m K) of tunnelling, which was calculated again with the walls' scattering added to the modes' widths. Of the heat in those grains, tunnelling aside, half is carried below 48 cm⁻¹ and nine tenths below 212, and the lowest three branches carry 64%. With tunnelling, the conductivity within such a grain is 0.91 W/(m K) along a, 1.09 along b and 0.88 along c. Tunnelling isn't calculated again for the mean values without four-phonon scattering and with one isotope of each element, but is held at 0.34 W/(m K).", "By the fitted force constants, the lowest optical mode at Γ is 53 cm⁻¹, moving the atoms mostly along b, with 73% of its kinetic energy on Cu, 17% on S (12% on S1) and 10% on Sc; and the lowest mode of the waves that double the cell, at q = (1/2, 0, 0), is 37 cm⁻¹, moving the atoms mostly along b, with 50% of its kinetic energy on Cu, 29% on S (16% on S1 and 13% on S2) and 21% on Sc. Under 40 cm⁻¹ the fit can be off by tens of cm⁻¹, and can hide a weak instability. A mode can be low because its atoms are heavy, so these shares needn't show which atom is held most loosely.", "At 600 K its phonons are strongly damped. Heat then also shifts their frequencies, which is left out, and can change the value by a third or more.", "A separate calculation of its harmonic spectrum, by frozen waves, found no imaginary mode at its own wavevectors.", "The remaining notes are on the crystal's structure and ground state.", "The crystal lies 12 meV per atom above another structure of this formula, a measured one (COD 1527295) in space group P3m1."]}, "run_times": {"this_property": ["Drawing of randomly displaced supercells: 1 s on 4 vCPUs (AMD EPYC).", "r²SCAN single point, 90 runs: from 7 s (48 atoms, 10 k-points) to 73 s (80 atoms, 16 k-points) on 16 vCPUs, summing to 36 min.", "r²SCAN DFPT permittivity and Born charges with their ground state (16 atoms, 60 k-points, further k-points of its own for the field's response): 36 s on 16 vCPUs (AMD EPYC).", "phono3py and FourPhonon, phonon Boltzmann transport with three-phonon scattering and randomly sampled four-phonon processes, after a fit of force constants to given forces (16 atoms, 585 three-phonon q-points): 4.0 min on 16 vCPUs (Intel Xeon).", "Together these used 11 vCPU-hours."]}}